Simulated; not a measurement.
{"formula": "Ba2Mg6Ag3", "space_group": "P-62m", "property": "orbital make-up of the electronic states", "method": {"name": "r²SCAN, with Löwdin's projections of the states", "program": "our DFT code", "known_error": "In our tests on 61 crystals, our DFT code and VASP agreed within 0.05 eV on a centre and 1 point on a share nine times in ten, but another choice of orbitals often changes a share by 10 to 60% of itself, and typically moves a centre by 0.1 eV, or by 0.3 for an early metal's d and 0.7 for a metal's p."}, "notes": ["Our DFT code projects the states on free atoms' orbitals, made orthogonal by Löwdin's method, and our own script averages over energy, so counts and shares are approximate.", "A shell's centre is the mean energy of the middle 80% of its filled states, over all its element's atoms, and its marks are the means around their 10% and 90% points. Its count includes its share of the bonds, so a formally empty shell has one too.", "Energies are from the Fermi level, and states are counted down to −12 eV, or −17 for Ba 5p. A shell may have gaps between its marks, so its centre is a mean and needn't be a level. Weight in a distant band can pull a mark far out, and the centre too.", "Densities of states are of both spins, and are converged to about 5%, except beside narrow peaks and in dips. Those at the Fermi level are averaged over about 0.1 eV, so beside a steep edge they take in its tail.", "The empty d shell of Ba is projected on for the shares, and not for the counts.", "The d shell of Ba is wide enough to take in part of the neighbours' states, so its weight at the Fermi level can be too high.", "These states are calculated without spin–orbit coupling, which would split Ba 5p."], "caution": "Some of these results are doubtful; see the notes after them.", "structure": {"cell": {"a": 8.687, "c": 4.693}, "sites": [["Ba", "2c", "1/3", "2/3", 0], ["Mg", "3f", 0.2005, 0, 0], ["Mg", "3g", 0.724, 0, 0.5], ["Ag", "3g", 0.3794, 0, 0.5]], "relaxed_in": "r²SCAN", "starting_structure": "a calculated one from the Alexandria database"}, "values": {"filled_shells": {"Ba 5p": {"electrons_per_atom": 6.0, "centre_eV": -14.07, "lower_mark_eV": -14.1, "upper_mark_eV": -14.0}, "Ag 4d": {"electrons_per_atom": 9.9, "centre_eV": -5.11, "lower_mark_eV": -5.3, "upper_mark_eV": -4.9}}, "states_at_the_fermi_level_per_eV_per_atom": 0.62, "mean_states_per_eV_per_atom_in_ranges_from_the_fermi_level": {"−1.5 to 0 eV": 0.41, "−0.3 to 0 eV": 0.6, "0 to 0.3 eV": 0.62, "0 to 1.5 eV": 0.63}, "shares_at_the_fermi_level_percent": {"Ba 5d": 33, "Ag 4d": 1, "the rest": 66}, "states_at_the_fermi_level_per_eV_per_atom_of_its_element": {"Ba 5d": 1.12, "Ag 4d": 0.029}}, "ground_state": {"method": "r²SCAN", "program": "our DFT code", "energy_above_hull_meV_per_atom": 87, "magnetic_order": "none"}, "notes_on_the_results": {"notes": ["Within 1.5 eV of the Fermi level the density of states, per eV and atom and averaged over about 0.1 eV, is highest (0.85) at +0.40 eV. Within 1.5 eV of the Fermi level it is lowest (0.26) at −1.20 eV.", "The rest of the states lies in shells that aren't named, such as most elements' outer s, or in no orbital, as between the atoms. At the Fermi level it is so large that the named shells are a poor description. Most metals' empty p shells aren't projected on, so their neighbours' counts and shares take in part of that weight."]}, "run_times": {"this_property": ["Our DFT code, r²SCAN single point with density of states, 2 runs (11 atoms, 200 k-points, 1,134-point k-mesh for the density of states): 38 to 50 s each on 16 vCPUs (Intel Xeon).", "Of these, the runs added for the analysis of the shells (methods run: r²SCAN) used 13 vCPU-minutes.", "Of these, the runs added for the analysis of the Fermi level (methods run: r²SCAN) used 10 vCPU-minutes.", "A calculation may also rest on runs that weren't added for it."]}}